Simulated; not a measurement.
{"fragment": "Hf(NH2)CpCl3", "formula": "HfC5H7NCl3", "abbreviations": {"Cp": "cyclopentadienyl, C5H5"}, "face": "HfN(100)", "about": "Part of a network of reactions for the thermal atomic layer deposition of HfN on itself. The slab was cut from the crystal at rev-vdW-DF2's lattice (a = 4.529 Å), and is 6.9 Å thick, with its lowest 50% of atoms held and Hf and N outermost. In rev-vdW-DF2 it had the lowest surface energy of 6 endings with the film's own formula, of 6 low-index faces that aren't polar, each in its smallest cell. In rev-vdW-DF2's tests of this slab with Cl, CO and an adatom, a finer k-mesh than the energies' moved an energy of adsorption by up to 0.02 eV (1.1%), a wider cell (where the site was the same) by 0.01 eV (0.6%), and more held layers by 0.07 eV (3.0%), where the percentages are of those energies' mean size. Its low work function can bring the program's warning of density in the vacuum, but 7.5 Å more vacuum moved the energies of NH₃, NH₂ and Br by at most 0.001 eV (0.1% of their binding). Vibrations are taken on a rigid slab, so by the reduced mass the stretch of a bond to one of its N, other than H's, can be a quarter or more too low.", "method": "Plane-wave PAW DFT. rev-vdW-DF2 made the structures and vibrations, from starts that learned potentials proposed, and r²SCAN+rVV10, optB88-vdW and RPBE are single points on those structures. optB88-vdW is close kin to rev-vdW-DF2, so their agreement shows little, and RPBE has no dispersion, so it binds large fragments too weakly. A star marks what is adsorbed. Each fragment is alone in its cell on a clean face, where a film that grows is crowded and rough. Energies are electronic, with no zero-point energy unless they say so. The slab is Hf60N60, with its lowest 60 atoms held, in a cell of 1.54 nm² by 25 Å, with a dipole correction. Its k-mesh is 2×2 shifted for structures and 3×3 shifted for energies, which are extrapolated from a Gaussian smearing of 0.2 eV. Each energy had a search for lower electronic states. rev-vdW-DF2's also tested for a magnet, and the other methods have spin only where it found one. Free molecules and solids were relaxed in rev-vdW-DF2 too, in cells and meshes of their own, and each method has one cutoff for them and the slab. Atoms count as bonded within 1.22 times the sum of their covalent radii plus 0.1 Å, and hollows of different stacking aren't told apart. Wavenumbers are with the slab held still, so by the reduced mass the stretch of a bond to one of its atoms is too low, by up to about half where that atom is much the lighter.", "search": "The learned potential PET-MAD relaxed 112 starts, which were made by docking it at random sites. It then tried 96 changes to the lowest. Another learned potential relaxed 144 more starts. DFT relaxed 3 of the proposed structures.", "known_errors": ["Against 9 binding energies of H, O and small molecules on Ru, Rh and Ir, derived from measurements, the mean absolute error was 0.33 eV (29% of the mean size) in rev-vdW-DF2, 0.49 (43%) in r²SCAN+rVV10, 0.33 (29%) in optB88-vdW and 0.29 (25%) in RPBE. In rev-vdW-DF2, all of them were too strong. RPBE's error is mostly that of NH₃ and two alkanes, which it binds too weakly or not at all. In rev-vdW-DF2, 7 differences between them of over 0.2 eV (0.61 on average) were 25% off, and 100% had the right sign. So rev-vdW-DF2 missed our pass mark (0.2 eV and 25%, with differences under 50% off and 85% right in sign). Trends between faces are barely tested. No measured case had a halogen, a precursor or a large ligand, or was on Mo or a compound.", "In all 26 whole reactions that were checked against tabulated enthalpies (of metal halides, carbonyls and RuO₄), all four methods put the way from the gaseous precursor to the film too far uphill, by a mean 1.6 to 1.9 eV a molecule (47% to 57% of the mean size). Their spread doesn't show this error, and how it's shared among the steps is unknown.", "A random 75 early fragments were searched again, about three times as hard and from another seed. In rev-vdW-DF2 that found a state over 0.1 eV lower (3% of a mean formation energy) in 6 of them, by at most 0.8 eV. The larger ones among them had had about 50 to 65 starts on PET-MAD, where later ones have 112."], "first_starts_that_became_something_else_on_PET-MAD": {"Hf(NH2)CpCl2* + Cl*": 31}, "formation_energy_eV": {"reaction": "Hf(solid) + 5 CH4(g) + 3 HCl(g) + NH3(g) → Hf(NH2)CpCl3* + 9.5 H2(g)", "rev-vdW-DF2": -4.29, "r²SCAN+rVV10": -4.63, "optB88-vdW": -4.86, "RPBE": -1.34, "range": "3.52 eV, 93% of their mean size (0.57 eV without RPBE)", "signs": "agree"}, "in_rev-vdW-DF2": {"bonded": "Hf to 1 Hf; Cl to 1 Hf (×3); N to 1 Hf", "bonds_to_the_slab_Å": {"Hf1–Hf(s)": [3.71], "Cl12–Hf(s)": [2.61], "Cl13–Hf(s)": [2.61], "Cl14–Hf(s)": [2.61], "N15–Hf(s)": [2.29]}, "own_bonds_Å": {"Hf1–C2": 2.54, "Hf1–C4": 2.5, "C2–C4": 1.42, "Hf1–C6": 2.46, "C4–C6": 1.42, "Hf1–C8": 2.47, "C6–C8": 1.42, "Hf1–C10": 2.52, "C2–C10": 1.42, "C8–C10": 1.42, "Hf1–Cl12": 2.57, "Hf1–Cl13": 2.54, "Hf1–Cl14": 2.53, "Hf1–N15": 2.2}, "bader_charge_e": -1.03, "bader_charges_e": {"Hf1": 2.18, "C2": -0.13, "C4": -0.14, "C6": -0.16, "C8": -0.15, "C10": -0.14, "Cl12": -0.72, "Cl13": -0.71, "Cl14": -0.71, "N15": -1.29}, "work_function_eV": {"clean": 2.87, "with_it": 2.84}, "d_band_centre_of_the_bonded_atoms_when_clean_eV": 1.44, "largest_move_of_a_slab_atom_Å": 0.14, "wavenumbers_cm-1": "39 45 45 58 71 86 103 120 123 148 210 220 229 230 239 246 269 286 287 387 455 471 594 596 738 755 790 808 818 831 836 879 902 1005 1009 1057 1058 1124 1251 1360 1371 1427 1431 1481 3137 3141 3153 3158 3166 3301 3365", "poses_and_their_eV_above_it_on_the_structures_mesh": [["Hf to 1 Hf; Cl to 1 Hf (×3); N to 1 Hf", 0.0], ["Hf to 4 Hf and 1 N; C to 1 Hf; H to 1 Hf; Cl to 1 Hf (×2); N to 1 Hf", 0.58]], "structure_Å": "Hf1 0.00 0.00 3.04; C2 -1.14 0.72 5.19; H3 -2.05 1.30 5.14; C4 -1.05 -0.69 5.20; H5 -1.89 -1.38 5.17; C6 0.33 -1.05 5.24; H7 0.72 -2.06 5.23; C8 1.09 0.15 5.25; H9 2.17 0.22 5.25; C10 0.18 1.24 5.22; H11 0.45 2.29 5.20; Cl12 2.16 -1.30 2.56; Cl13 -1.22 -2.16 2.53; Cl14 1.34 2.09 2.53; N15 -1.77 1.06 2.28; H16 -1.81 2.04 2.60; H17 -2.65 0.64 2.60; Hf(s) -1.82 1.09 -0.01; Hf(s) 2.08 -1.25 -0.05; Hf(s) -1.05 -2.03 -0.07; Hf(s) 1.30 1.88 -0.07"}, "run_times": ["a search for a fragment's poses with the learned potential PET-MAD (137 atoms): 967 s on 16 vCPUs (AMD EPYC).", "relaxations with a learned potential, and not DFT (137 atoms): 26 s on one shared H100.", "rev-vdW-DF2 relaxation of a slab, 4 runs (120 to 137 atoms): 125 to 2,294 s each on 16 vCPUs (AMD EPYC, Intel Xeon).", "a run of the DFT code that needed more memory, 2 runs (120 to 137 atoms): 428 to 1,107 s each on 16 vCPUs (Intel Xeon).", "rev-vdW-DF2 single point on a slab, with a search for lower electronic states, 2 runs (120 to 137 atoms): 928 to 1,028 s each on 32 vCPUs (AMD EPYC, Intel Xeon).", "r²SCAN+rVV10 single point on a slab, with a search for lower electronic states, 2 runs (120 to 137 atoms): 567 to 899 s each on 16 vCPUs (AMD EPYC, Intel Xeon).", "optB88-vdW single point on a slab, with a search for lower electronic states, 2 runs (120 to 137 atoms): 175 to 219 s each on 16 vCPUs (AMD EPYC).", "RPBE single point on a slab, with a search for lower electronic states, 2 runs (120 to 137 atoms): 162 to 304 s each on 16 vCPUs (AMD EPYC, Intel Xeon).", "rev-vdW-DF2 single point on a slab, with a search for lower electronic states (120 atoms): 70 s on 16 vCPUs (AMD EPYC).", "rev-vdW-DF2 force constants of an adsorbate by finite differences in the DFT code, 3 runs (137 atoms): 1,835 to 5,178 s each on 16 vCPUs (AMD EPYC, Intel Xeon)."]}